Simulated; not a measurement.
{"material": "amorphous SiO₂/largely crystalline HfO₂ with an oxide layer of 50% Ho and 50% W", "family": "dipole layers between amorphous silica and largely crystalline hafnia", "design": {"dopant": "W", "codopant": "Ho", "share": 50}, "added_cations_1e14_per_cm2": {"Ho": 3.63, "W": 3.63}, "method": "Learned potentials made this structure. NEP89 quenched the two films, and PET-MAD relaxed them, and then, with every mass set to 25 u, melted the middle of the stack at 5000 K, held it at 3200 K for 4.5 ps, cooled it to 1400 K in 9 ps and then to 100 K, and relaxed it. r²SCAN in our DFT code at 500 eV (PAW, Γ point, dipole correction) then relaxed it for up to 12 steps, towards 0.12 eV/Å. Atoms tagged 0 stayed where the potentials put them, and those tagged 2 moved as one body. The undoped stacks' and crystalline oxides' values were calculated beforehand in our DFT code, with the same PAW files. A threshold shift is the vacuum step of a blank, which is the same stack with a layer of HfO₂, less this stack's. The learned potential is poor for open 4f shells, so it melted Y in place of Ho, and only the DFT relaxation tells the two apart. There Ho is trivalent, with its 4f electrons held in the core, so their levels are left out of the gap.", "check_against_measurements": "This method missed its check: for six elements, differences between mean shifts were 0.32 V off, where 0.25 was allowed and predicting no change gives 0.44. That supports a large change's direction, and not its size. The other quantities are unchecked. No measured shift was compared for Ho. No measured shift was compared for W.", "limits": "There is no silicon channel, gate metal or fixed charge, and the layer was put at the interface by hand. The potentials have no explicit long-range electrostatics. PET-MAD's energies favour large dipoles more than r²SCAN's do, so it probably exaggerates differences between layers. The slab's free faces can set its gap. The melt's height is fixed by an assumed volume for each oxide, which the added thickness mostly repeats.", "note": "This is one small glass. Its step scatters from glass to glass by 0.6 to 1.2 V, depending on the layer, so only the mean of many is a prediction. A state's shares are as our DFT code divides it among the atoms, and another division would give other shares.", "caution": "Some of these results are doubtful; see the notes after them.", "zero_of_the_shifts": "The blank only adds HfO₂ to HfO₂, which should shift nothing, yet its vacuum step lies 0.26 ± 0.05 V from that of the stack with no layer, for an unknown cause. So the zero of these shifts is unsure by about that much, and those from the blank were mostly more negative than the measured ones. This layer's mean shift is negative from the blank and positive from the stack with no layer, so the calculation doesn't show which way it moves a threshold.", "threshold_shift_of_all_cells_V": {"mean": -0.226, "standard_error": 0.082, "cells": 126, "mean_from_the_stack_with_no_layer": 0.037}, "r2SCAN": {"vacuum_step_hafnia_less_silica_eV": -0.431, "slab_gap_eV": 1.972, "highest_filled_state_shares": {"O": 0.95, "Si": 0.0, "Hf": 0.05, "W": 0.0, "Ho": 0.0}, "lowest_empty_state_shares": {"O": 0.4, "Si": 0.03, "Hf": 0.0, "W": 0.57, "Ho": 0.0}, "threshold_shift_V": -0.671, "largest_force_left_eV_per_angstrom": 0.089, "dopants": {"Ho": {"effective_coordination_number": 5.51, "oxygen_bond_angstrom": 2.258, "share_of_its_oxygens_on_Si": 0.36, "share_of_its_oxygens_on_Hf": 0.45}, "W": {"effective_coordination_number": 4.34, "oxygen_bond_angstrom": 1.814, "share_of_its_oxygens_on_Si": 0.29, "share_of_its_oxygens_on_Hf": 0.24}}, "Si_O_Si_bridges": 42, "oxygens_on_one_Si": 12, "O_O_bonds": 0}, "structure_from_the_learned_potentials": {"cell_angstrom": [10.5, 10.5, 30.0], "elements": "O Si O Si O O Si Si O Si O Si O O O O Si O O O O Si Si O O O Si O O O O O Si O O O O Si O O O O Si O O Si Si Si O O O Si O O Si O O O O O O Si Si O O O O O Si Si Si Si O O O O O Hf O Hf O Hf O O O O Hf O O O Hf O O O Hf Hf O O O O O Hf O O O Hf O O O O O Hf Hf Hf Hf Hf Hf O O Hf O O O O Hf Hf O Hf O O Hf O Hf O O O O Hf Hf Hf O O O O O O W W O O W O O O W O Ho Ho O O O O O O O O O Ho Ho O", "tags": "11000111100000111010100001100110101010001001010000001100100111111111110012121112111122121221121111122122122212211212212221221212222211112212121111111111111111111111111111", "positions_angstrom": [[3.235, 2.878, 12.331], [7.104, 2.918, 11.17], [5.775, 4.204, 5.554], [0.482, 7.724, 6.197], [7.397, 4.171, 7.564], [3.076, 3.675, 9.919], [5.935, 0.417, 11.134], [1.581, 9.528, 12.344], [7.129, 1.419, 11.768], [7.151, 4.893, 6.117], [1.87, 5.605, 8.432], [2.647, 4.184, 8.443], [4.549, 8.046, 6.455], [10.038, 4.964, 7.429], [6.938, 2.75, 9.606], [5.808, 3.641, 11.815], [5.818, 7.117, 9.879], [0.224, 9.252, 5.653], [7.347, 7.744, 9.856], [6.677, 8.81, 7.568], [5.366, 10.11, 12.384], [1.114, 0.074, 6.105], [10.056, 5.0, 5.798], [2.691, 8.866, 8.358], [0.391, 0.531, 7.474], [9.089, 3.762, 14.071], [2.428, 2.673, 15.525], [0.072, 7.45, 7.773], [1.223, 1.496, 5.324], [0.138, 2.576, 11.97], [2.011, 1.446, 10.423], [8.544, 4.627, 5.293], [3.003, 8.402, 9.899], [0.797, 4.043, 5.317], [8.8, 10.177, 14.06], [3.434, 2.932, 5.608], [6.718, 10.203, 9.851], [5.918, 7.465, 7.086], [4.088, 4.281, 7.707], [10.306, 6.548, 5.315], [2.355, 9.804, 13.68], [8.363, 1.619, 7.659], [0.286, 5.98, 8.453], [8.346, 3.877, 11.515], [2.669, 10.062, 6.159], [5.779, 5.152, 12.379], [9.507, 0.617, 8.281], [7.537, 9.067, 8.914], [5.611, 6.534, 8.378], [2.092, 7.518, 6.145], [8.942, 9.605, 8.386], [4.738, 3.371, 6.511], [0.389, 0.091, 12.018], [9.926, 1.166, 9.76], [7.131, 2.637, 8.048], [1.788, 3.089, 7.571], [1.911, 5.236, 12.332], [5.706, 2.26, 7.281], [6.842, 6.506, 6.149], [8.948, 6.378, 17.071], [4.589, 8.172, 10.066], [0.485, 1.399, 10.97], [3.051, 4.278, 13.105], [5.699, 6.1, 11.086], [4.376, 5.205, 13.2], [2.513, 9.449, 11.013], [0.738, 8.044, 12.356], [4.666, 1.396, 10.576], [3.332, 2.308, 10.79], [8.59, 4.704, 12.907], [1.808, 2.898, 5.933], [3.081, 8.616, 6.793], [0.359, 8.387, 19.085], [2.045, 8.969, 24.703], [0.446, 2.976, 19.05], [5.545, 8.967, 24.699], [9.029, 1.196, 16.14], [2.18, 4.125, 19.378], [9.015, 2.66, 20.716], [3.796, 2.57, 24.265], [2.088, 2.708, 20.865], [3.809, 1.562, 20.574], [9.685, 3.747, 16.981], [0.995, 1.859, 15.266], [3.798, 4.039, 22.874], [7.297, 4.038, 22.883], [0.139, 2.084, 17.182], [2.054, 6.526, 24.647], [5.62, 7.957, 20.758], [0.295, 4.042, 22.886], [7.294, 2.565, 24.27], [5.54, 5.396, 21.083], [5.549, 2.687, 20.932], [9.044, 6.525, 24.654], [3.801, 6.81, 20.553], [2.148, 9.37, 19.289], [1.969, 0.158, 20.918], [9.078, 5.515, 20.985], [3.976, 8.392, 15.324], [2.049, 3.718, 24.695], [7.299, 1.313, 22.683], [5.523, 4.108, 19.464], [3.803, 6.568, 22.689], [0.288, 1.316, 22.688], [2.067, 7.913, 20.79], [5.548, 5.157, 23.171], [0.293, 9.288, 22.889], [7.298, 6.566, 22.692], [2.458, 6.599, 17.073], [3.794, 9.288, 22.882], [9.043, 3.717, 24.703], [0.297, 6.827, 20.471], [0.268, 1.62, 20.6], [3.796, 7.819, 24.276], [5.467, 9.445, 19.377], [0.295, 7.821, 24.283], [9.045, 5.158, 23.179], [3.805, 8.22, 19.021], [5.546, 1.274, 24.635], [7.295, 7.818, 24.279], [3.794, 1.313, 22.683], [7.104, 2.902, 18.955], [7.297, 9.285, 22.885], [5.547, 6.524, 24.649], [9.155, 9.574, 19.16], [0.294, 2.57, 24.273], [2.016, 5.408, 21.005], [5.546, 10.401, 23.166], [0.297, 6.568, 22.697], [9.043, 8.969, 24.707], [2.044, 10.405, 23.172], [5.543, 3.716, 24.696], [7.264, 6.727, 20.612], [5.514, 0.157, 21.043], [0.124, 0.543, 18.756], [7.078, 5.538, 19.018], [2.043, 1.278, 24.64], [9.044, 10.405, 23.173], [7.293, 1.572, 20.529], [2.048, 5.158, 23.173], [3.854, 0.204, 19.057], [9.041, 1.275, 24.646], [9.162, 0.144, 20.976], [8.812, 7.954, 20.337], [10.313, 5.986, 10.014], [1.957, 9.411, 17.124], [8.088, 10.135, 15.681], [7.288, 7.066, 16.855], [7.396, 8.192, 15.439], [2.121, 7.088, 10.437], [2.375, 8.029, 16.05], [1.952, 3.316, 16.987], [6.393, 0.154, 15.625], [8.87, 9.312, 17.157], [0.766, 6.414, 11.582], [3.848, 5.408, 19.133], [9.839, 1.731, 13.793], [8.93, 4.222, 19.071], [0.98, 7.378, 15.119], [6.634, 8.078, 18.247], [7.151, 5.462, 13.196], [0.54, 5.563, 18.86], [7.262, 0.034, 19.134], [3.666, 1.734, 15.262], [6.184, 5.858, 16.366], [2.412, 4.031, 14.562], [9.781, 5.82, 12.522], [0.436, 5.546, 16.57], [4.43, 10.378, 14.328], [3.861, 2.944, 19.049]]}, "structure_after_r2SCAN": {"cell_angstrom": [10.5, 10.5, 30.0], "elements": "O Si O Si O O Si Si O Si O Si O O O O Si O O O O Si Si O O O Si O O O O O Si O O O O Si O O O O Si O O Si Si Si O O O Si O O Si O O O O O O Si Si O O O O O Si Si Si Si O O O O O Hf O Hf O Hf O O O O Hf O O O Hf O O O Hf Hf O O O O O Hf O O O Hf O O O O O Hf Hf Hf Hf Hf Hf O O Hf O O O O Hf Hf O Hf O O Hf O Hf O O O O Hf Hf Hf O O O O O O W W O O W O O O W O Ho Ho O O O O O O O O O Ho Ho O", "tags": "11000111100000111010100001100110101010001001010000001100100111111111110012121112111122121221121111122122122212211212212221221212222211112212121111111111111111111111111111", "positions_angstrom": [[3.258, 2.85, 12.285], [7.105, 2.893, 11.162], [5.775, 4.204, 5.554], [0.482, 7.724, 6.197], [7.397, 4.171, 7.564], [3.081, 3.666, 9.905], [5.928, 0.397, 11.106], [1.567, 9.489, 12.298], [7.109, 1.395, 11.758], [7.151, 4.893, 6.117], [1.87, 5.605, 8.432], [2.647, 4.184, 8.443], [4.549, 8.046, 6.455], [10.038, 4.964, 7.429], [6.935, 2.73, 9.598], [5.819, 3.632, 11.789], [5.822, 7.113, 9.886], [0.224, 9.252, 5.653], [7.348, 7.743, 9.848], [6.677, 8.81, 7.568], [5.355, 10.04, 12.313], [1.114, 0.074, 6.105], [10.056, 5.0, 5.798], [2.691, 8.866, 8.358], [0.391, 0.531, 7.474], [9.135, 3.684, 14.028], [2.495, 2.423, 15.327], [0.072, 7.45, 7.773], [1.223, 1.496, 5.324], [0.152, 2.562, 11.951], [2.016, 1.437, 10.374], [8.544, 4.627, 5.293], [3.003, 8.375, 9.892], [0.797, 4.043, 5.317], [8.761, 10.049, 13.774], [3.434, 2.932, 5.608], [6.722, 10.211, 9.82], [5.918, 7.465, 7.086], [4.088, 4.281, 7.707], [10.306, 6.548, 5.315], [2.375, 9.659, 13.628], [8.363, 1.619, 7.659], [0.286, 5.98, 8.453], [8.366, 3.828, 11.486], [2.669, 10.062, 6.159], [5.798, 5.132, 12.379], [9.507, 0.617, 8.281], [7.537, 9.067, 8.914], [5.611, 6.534, 8.378], [2.092, 7.518, 6.145], [8.942, 9.605, 8.386], [4.738, 3.371, 6.511], [0.412, 0.097, 11.999], [9.924, 1.163, 9.753], [7.131, 2.637, 8.048], [1.788, 3.089, 7.571], [1.943, 5.213, 12.321], [5.706, 2.26, 7.281], [6.842, 6.506, 6.149], [9.119, 6.04, 16.629], [4.593, 8.168, 10.053], [0.503, 1.398, 10.945], [3.066, 4.238, 13.072], [5.701, 6.1, 11.096], [4.395, 5.157, 13.207], [2.488, 9.447, 10.963], [0.674, 8.046, 12.271], [4.669, 1.372, 10.532], [3.342, 2.286, 10.754], [8.624, 4.644, 12.882], [1.808, 2.898, 5.933], [3.081, 8.616, 6.793], [0.517, 7.919, 18.792], [2.204, 8.466, 24.4], [0.555, 2.522, 18.82], [5.704, 8.464, 24.396], [9.111, 0.848, 15.937], [2.336, 3.631, 19.074], [9.153, 2.159, 20.456], [3.955, 2.067, 23.962], [2.254, 2.212, 20.555], [3.965, 1.069, 20.269], [9.803, 3.329, 16.766], [1.066, 1.622, 15.017], [3.957, 3.536, 22.572], [7.456, 3.535, 22.581], [0.243, 1.665, 16.969], [2.213, 6.023, 24.345], [5.801, 7.454, 20.426], [0.454, 3.539, 22.584], [7.453, 2.062, 23.967], [5.696, 4.894, 20.776], [5.702, 2.194, 20.627], [9.203, 6.022, 24.352], [3.966, 6.308, 20.25], [2.316, 8.866, 19.01], [2.124, -0.334, 20.615], [9.246, 5.026, 20.694], [4.072, 8.009, 14.977], [2.208, 3.215, 24.392], [7.458, 0.81, 22.381], [5.686, 3.607, 19.156], [3.962, 6.065, 22.386], [0.446, 0.813, 22.386], [2.228, 7.416, 20.493], [5.707, 4.654, 22.869], [0.452, 8.785, 22.587], [7.457, 6.063, 22.39], [2.613, 6.131, 16.751], [3.953, 8.784, 22.58], [9.202, 3.214, 24.4], [0.449, 6.343, 20.169], [0.417, 1.126, 20.32], [3.955, 7.316, 23.973], [5.628, 8.952, 19.072], [0.454, 7.318, 23.98], [9.204, 4.655, 22.876], [3.966, 7.718, 18.724], [5.705, 0.771, 24.332], [7.454, 7.315, 23.976], [3.953, 0.81, 22.381], [7.275, 2.397, 18.668], [7.456, 8.782, 22.582], [5.706, 6.02, 24.346], [9.309, 9.091, 18.839], [0.452, 2.067, 23.97], [2.162, 4.921, 20.691], [5.705, 9.898, 22.863], [0.456, 6.065, 22.395], [9.202, 8.466, 24.404], [2.202, 9.902, 22.869], [5.702, 3.213, 24.393], [7.429, 6.212, 20.319], [5.668, -0.34, 20.737], [0.247, 0.085, 18.45], [7.252, 5.033, 18.727], [2.202, 0.775, 24.337], [9.202, 9.902, 22.87], [7.44, 1.068, 20.236], [2.207, 4.655, 22.87], [4.015, -0.291, 18.749], [9.2, 0.772, 24.343], [9.327, -0.369, 20.665], [8.947, 7.454, 19.986], [10.323, 5.965, 10.011], [2.116, 8.964, 16.849], [8.128, 9.815, 15.414], [7.473, 6.744, 16.43], [7.492, 7.918, 15.022], [2.155, 7.058, 10.44], [2.512, 7.585, 15.766], [2.054, 2.95, 16.831], [6.432, -0.166, 15.496], [8.974, 8.903, 16.812], [0.776, 6.387, 11.584], [4.005, 4.915, 18.826], [9.793, 1.622, 13.708], [9.068, 3.717, 18.857], [1.112, 6.969, 14.828], [6.766, 7.629, 17.868], [7.192, 5.413, 13.161], [0.67, 5.11, 18.545], [7.416, -0.458, 18.838], [3.757, 1.53, 15.049], [6.393, 5.511, 15.964], [2.416, 3.878, 14.508], [9.795, 5.777, 12.51], [0.56, 5.098, 16.313], [4.462, 10.118, 14.253], [4.022, 2.444, 18.738]]}, "notes_on_the_results": {"known_limit": "Where our DFT code holds a lanthanide's 4f shell in the core, it uses pslibrary's PAW files with an added f projector. That projector was set by agreement with VASP, so a repeat in VASP isn't wholly independent. "}, "run_times": ["melt and quench of 2 cells with the learned potential PET-MAD, 64 runs (170 atoms): 2,266 to 6,085 s each on 4 vCPUs (AMD EPYC, Intel Xeon).", "r²SCAN relaxation in our DFT code, 127 runs (170 atoms): 151 to 2,371 s each on 16 vCPUs (AMD EPYC, Intel Xeon).", "HSE06 single point in our DFT code, 4 runs (170 atoms): 523 to 592 s each on 16 vCPUs (AMD EPYC)."]}